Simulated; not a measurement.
{"formula": "CaY3Zr2N6", "space_group": "C2/m", "property": "orbital make-up of the electronic states", "method": {"name": "r²SCAN, with Löwdin's projections of the states", "program": "our DFT code", "known_error": "In our tests on 61 crystals, our DFT code and VASP agreed within 0.05 eV on a centre and 1 point on a share nine times in ten, but another choice of orbitals often changes a share by 10 to 60% of itself, and typically moves a centre by 0.1 eV, or by 0.3 for an early metal's d and 0.7 for a metal's p."}, "notes": ["Our DFT code projects the states on free atoms' orbitals, made orthogonal by Löwdin's method, and our own script averages over energy, so counts and shares are approximate.", "A shell's centre is the mean energy of the middle 80% of its filled states, over all its element's atoms, and its marks are the means around their 10% and 90% points. Its count includes its share of the bonds, so a formally empty shell has one too.", "What a shell has below the lowest energy that is counted, as in the 2s bands of N, O and F, is left out, so its count can be short.", "Energies are from the Fermi level, and states are counted down to −12 eV. A shell may have gaps between its marks, so its centre is a mean and needn't be a level. Weight in a distant band can pull a mark far out, and the centre too.", "Densities of states are of both spins, and are converged to about 5%, except beside narrow peaks and in dips. Those at the Fermi level are averaged over about 0.1 eV, so beside a steep edge they take in its tail.", "The rest of the states lies in shells that aren't named, such as most elements' outer s, or in no orbital, as between the atoms. Most metals' empty p shells aren't projected on, so their neighbours' counts and shares take in part of that weight.", "The empty d shell of Ca is projected on for the shares, and not for the counts.", "The d shells of Ca and Y are wide enough to take in part of the neighbours' states, so their weight in the filled states and at the Fermi level can be too high."], "values": {"filled_shells": {"Y 4d": {"electrons_per_atom": 1.5, "centre_eV": -3.61, "lower_mark_eV": -5.2, "upper_mark_eV": -1.6}, "Zr 4d": {"electrons_per_atom": 2.2, "centre_eV": -4.01, "lower_mark_eV": -5.3, "upper_mark_eV": -1.8}, "N 2p": {"electrons_per_atom": 4.2, "centre_eV": -3.6, "lower_mark_eV": -5.0, "upper_mark_eV": -2.3}}, "states_at_the_fermi_level_per_eV_per_atom": 0.14, "mean_states_per_eV_per_atom_in_ranges_from_the_fermi_level": {"−1.5 to 0 eV": 0.056, "−0.3 to 0 eV": 0.12, "0 to 0.3 eV": 0.16, "0 to 1.5 eV": 0.22}, "shares_at_the_fermi_level_percent": {"Y 4d": 38, "Zr 4d": 36, "N 2p": 17, "Ca 3d": 6, "the rest": 2}, "states_at_the_fermi_level_per_eV_per_atom_of_its_element": {"Ca 3d": 0.1, "Y 4d": 0.21, "Zr 4d": 0.31, "N 2p": 0.047}}, "structure": {"cell": {"a": 14.674, "b": 3.371, "c": 6.782, "beta": 103.09}, "sites": [["Ca", "2a", 0, 0, 0], ["Y", "2c", 0, 0, 0.5], ["Y", "4i", 0.3348, 0, 0.1656], ["Zr", "4i", 0.3355, 0, 0.6679], ["N", "4i", 0.1708, 0, 0.1017], ["N", "4i", 0.171, 0, 0.5738], ["N", "4i", 0.4894, 0, 0.7359]], "relaxed_in": "r²SCAN", "starting_structure": "a calculated one from the Alexandria database"}, "ground_state": {"method": "r²SCAN", "program": "our DFT code", "energy_above_hull_meV_per_atom": 34, "magnetic_order": "none"}, "notes_on_the_results": {"notes": ["Within 1.5 eV of the Fermi level the density of states, per eV and atom and averaged over about 0.1 eV, is highest (0.32) at the upper end of that range. Within 1.5 eV of the Fermi level it is lowest (0.004) at −1.40 eV."]}, "run_times": {"this_property": ["Our DFT code, r²SCAN single point with density of states, 2 runs (12 atoms, 726 k-points, 4,000-point k-mesh for the density of states): 63 to 70 s each on 16 vCPUs (AMD EPYC).", "Of these, the runs added for the analysis of the shells (methods run: r²SCAN) used 17 vCPU-minutes.", "Of these, the runs added for the analysis of the Fermi level (methods run: r²SCAN) used 19 vCPU-minutes.", "A calculation may also rest on runs that weren't added for it."]}}